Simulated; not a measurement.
{"formula": "Fe3Co2Ir3", "space_group": "Pmmm", "property": "Bader charges", "method": {"name": "r²SCAN, with Bader's analysis of the density", "program": "our DFT code", "known_error": "In our tests on over 100 crystals, our DFT code's and VASP's mean charges of an element differed by 0.01 e in the median, and by about 0.3 e at most, in perchlorates, where our DFT code's match a calculation with all the electrons."}, "notes": ["Sites are numbered by element in the order of the structure's list, and are given only where an element's atoms differ by 0.05 e or more.", "A Bader charge is not an oxidation state: in a salt it's usually smaller, and in an alloy it also counts how the atoms share the space.", "Our own script averages the atoms' charges, and gives any maximum of the density on a bond between two like atoms of a non-metal or metalloid to those atoms.", "Electrons between the atoms, as in an electride, count as an atom's unless the density has a maximum there.", "The values leave out spin–orbit coupling.", "The remaining notes are on the crystal's structure and ground state.", "r²SCAN puts the magnetic metals Cr, Fe and Co too low in energy beside many of their compounds, so one that has been made can seem unstable, most of all where that element is among its competing phases.", "The magnetic orders were compared without spin–orbit coupling, which is strong on Ir, and can change which is lowest.", "r²SCAN can give a metal moments that are too large, or that the real one lacks, and can choose the wrong order."], "caution": "The crystal's structure or ground state is in some doubt; see the notes after the results.", "structure": {"cell": {"a": 4.074, "b": 4.148, "c": 6.178}, "sites": [["Fe", "1a", 0, 0, 0], ["Fe", "1c", 0, 0, 0.5], ["Fe", "1f", 0.5, 0.5, 0], ["Co", "2r", 0, 0.5, 0.2361], ["Ir", "1h", 0.5, 0.5, 0.5], ["Ir", "2s", 0.5, 0, 0.2341]], "relaxed_in": "r²SCAN", "starting_structure": "a calculated one from the Alexandria database"}, "values": {"mean_charges_e": {"Fe": 0.63, "Co": 0.2, "Ir": -0.76}, "charges_of_unlike_sites_e": {"Fe1": 0.6, "Fe2": 0.72, "Fe3": 0.56, "Ir1": -0.58, "Ir2": -0.85}, "mean_basin_volumes_Å3": {"Fe": 10.0, "Co": 11.2, "Ir": 17.3}}, "ground_state": {"method": "r²SCAN", "program": "our DFT code", "energy_above_hull_meV_per_atom": 120, "magnetic_order": "ferromagnetic"}, "notes_on_the_results": {"notes": ["The remaining notes are on the crystal's structure and ground state.", "The crystal's relaxation moved far from the starting structure."]}, "run_times": {"this_property": ["Our DFT code, r²SCAN single point with Bader charges (8 atoms, 880 k-points, spin-polarised): 34 s on 16 vCPUs (AMD EPYC)."]}}